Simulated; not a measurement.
{"formula": "Ba2AgTeO6", "space_group": "Fm-3m", "property": "a calculation that gave no result", "of": {"calculation": "magnetocrystalline anisotropy", "settings": {"functional": "r2SCAN", "self-consistent": false}}, "method": {"name": "magnetocrystalline anisotropy, for the crystal as relaxed in r²SCAN", "program": "dft"}, "notes": ["The remaining notes are on the crystal's structure and ground state.", "Without a U, r²SCAN can turn an insulating oxide or halide with moments into a metal.", "r²SCAN can give a metal moments that are too large, or that the real one lacks, and can choose the wrong order."], "caution": "The crystal's structure or ground state is in some doubt; see the notes after the results.", "structure": {"cell": {"a": 8.353}, "sites": [["Ag", "4a", 0, 0, 0], ["Ba", "8c", 0.25, 0.25, 0.25], ["Te", "4b", 0.5, 0.5, 0.5], ["O", "24e", 0.2681, 0, 0]], "relaxed_in": "r²SCAN", "starting_structure": "a calculated one from the Alexandria database"}, "ground_state": {"method": "r²SCAN", "program": "dft", "energy_above_hull_meV_per_atom": 7, "magnetic_order": "ferromagnetic", "kind_of_order_is_decided_in_this_method": false}, "notes_on_the_results": {"notes": ["No orbital moments are given, since its moments vanish in this functional. By its cubic symmetry the crystal has no anisotropy of second order.", "The remaining notes are on the crystal's structure and ground state.", "The crystal lies 7 meV per atom above another structure of this formula, one from our own calculations in space group I4/m.", "The magnetic order is undecided, since the lowest states are too close to rank with confidence."]}, "run_times": {"this_calculation": ["r²SCAN single point with force-theorem magnetic anisotropy, stopped by an error, 3 runs (10 atoms, 7×7×7 k-mesh, spin-polarised): 20 to 52 s each on 16 vCPUs (Intel Xeon), summing to 95 s."]}}